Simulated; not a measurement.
{"formula": "Na2ScMoO4", "space_group": "P2/m", "property": "magnetic ground state among collinear orders", "method": {"name": "r²SCAN+U (U = 2.7 eV on Mo)", "program": "dft", "known_error": "On oxides and halides with a U in our tests, it told rightly whether a magnet has a net moment or is an antiferromagnet in 158 of 184, missed measured ordered moments by 0.3 μB on average, and gave an order to 10 of 11 that really have none. Its competing phases and elements may have used any of our builds. Put on one zero, their energies agreed within 0.13 meV per atom in nine of ten, but about one magnetic run in fifty ended in another state."}, "notes": ["The moments are spins alone, and a site's is that within a sphere whose radius is about 0.4 of its atom's shortest bond. That holds only a third to three quarters of a 4d or 5d ion's spin.", "A label such as O1 counts that element's sites, in the structure's order.", "The gap in r²SCAN+U may be too narrow, but a U on Mo or W can also open a gap in a crystal that is really a metal."], "caution": "Some of these results are doubtful; see the notes after them.", "structure": {"cell": {"a": 5.483, "b": 3.149, "c": 5.7, "beta": 108.61}, "sites": [["Na", "1a", 0, 0, 0], ["Na", "1e", 0.5, 0.5, 0], ["Sc", "1f", 0, 0.5, 0.5], ["Mo", "1g", 0.5, 0, 0.5], ["O", "2m", 0.2315, 0, 0.7073], ["O", "2n", 0.2578, 0.5, 0.2888]], "relaxed_in": "r²SCAN+U (U = 2.7 eV on Mo)", "starting_structure": "a calculated one from the Alexandria database"}, "values": {"magnetic_order": "antiferromagnetic", "kind_of_order_is_decided_in_this_method": true, "net_moment_μB_per_formula_unit": 0.0, "site_moments_μB": {"Mo": [1.75, -1.75], "O1": [0.03, -0.03]}, "list_of_orders": [{"order": "the ground state's order (spins opposed in all of the Mo–Mo pairs at 3.19 Å, none at 5.47 Å, none at 5.68 Å, none at 6.49 Å and all at 6.52 Å)", "energy_meV_per_magnetic_atom": -64}, {"order": "spins opposed in all of the Mo–Mo pairs at 3.19 Å, none at 5.47 Å, all at 5.68 Å, all at 6.49 Å and none at 6.52 Å", "energy_meV_per_magnetic_atom": -64}, {"order": "spins opposed in all of the Mo–Mo pairs at 3.19 Å, half at 5.47 Å, none at 5.68 Å, half at 6.49 Å and all at 6.52 Å", "energy_meV_per_magnetic_atom": -62}, {"order": "spins opposed in all of the Mo–Mo pairs at 3.19 Å, half at 5.47 Å, half at 5.68 Å, all at 6.49 Å and half at 6.52 Å", "energy_meV_per_magnetic_atom": -62}, {"order": "parallel spins", "energy_meV_per_magnetic_atom": 0}]}, "ground_state": {"method": "r²SCAN+U", "program": "dft", "energy_above_hull_meV_per_atom": 0}, "notes_on_the_results": {"notes": ["By their coarse meshes of k-points, the list's energies can be several meV off.", "Spins are opposed in all of the Mo–Mo pairs at 3.15 Å. The spins form alternating (010) layers, 3.1 Å apart.", "This is the lowest state found from 13 collinear starts. The list's distances and energies, per Mo, are from rougher runs with fewer k-points, on the structure relaxed from parallel spins. With the two compared states relaxed and with the full k-points, this state lies 78 meV per Mo below parallel spins. The list leaves out further states, from −61 up.", "A U works against bonds between atoms of Mo or W, and favours moments in their place. In our tests the U stretched the Mo–Mo pairs of four halides 0.6 to 0.7 Å beyond their measured lengths, which r²SCAN alone missed by 0.2 to 0.3. It stretched two other crystals' by 0.2, and left several as they were. In this crystal, atoms of Mo or W have moments, and their polyhedra share edges or faces. Not all such neighbours really bond. But if these do, their moments, their couplings and the gap may be false, and a form with shorter bonds may be more stable. An oxide may also seem much more stable than it is: of 36 with such moments, the U lowered the energy above the hull in 28, and by over 100 meV per atom in 11."]}}